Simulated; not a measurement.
{"formula": "(NH4)2Ni(H2P2O7)2·2H2O", "space_group": "P-1", "property": "magnetic ordering temperature, exchange couplings and magnons", "method": {"name": "r²SCAN+U+rVV10 (U = 2.4 eV on Ni) fit to collinear orders' energies, with a classical Monte Carlo", "program": "The DFT code and UppASD 6.0.2", "known_error": "On oxides and fluorides with a U it was mostly too low, and came within a quarter of the measured ordering temperature for 7 of 9 in our first test but only 1 of 11 in a second, where it gave 0.1 to 2 times the measured one, and it was far too high for a ferromagnetic iodide."}, "notes": ["These values belong to the calculated collinear order, which may well not be the real one, and another order would have others.", "The couplings are from the energies of collinear orders, with the relaxed crystal held. 14 runs were made, in cells of up to 78 atoms. The k-meshes have 18 points.", "The model leaves out anisotropy, which can hold a collinear order against a small gain.", "The Curie–Weiss temperature is much rougher than an ordering temperature, and can have the wrong sign where couplings compete.", "A coupling's neighbours are the number of such pairs that an atom of its first site has, on average.", "With the same couplings, quantum spins S would have mean-field and Curie–Weiss temperatures (S + 1)/S times as large as these classical ones.", "With a U the couplings and magnons may still be too strong. Classical spins order too low, which can hide that in the temperature.", "The remaining notes are on the crystal's structure and ground state.", "In our tests on oxides of divalent Mn or Ni, the gap in r²SCAN with a U was mostly too narrow, by up to 1.8 eV.", "r²SCAN+U+rVV10 can choose the wrong magnetic order, or give one to a crystal that really has none."], "caution": "Some of these results are doubtful; see the notes after them.", "values": {"curie_temperature_K": null, "mean_field_temperature_K": null, "curie_weiss_temperature_K": -0.25, "model_keeps_the_order": false, "magnon_bandwidth_meV": null, "mean_spins_with_what_they_induce_μB": {"Ni": 2.0}, "chief_couplings": [{"pair": "Ni–Ni", "distance_Å": 6.94, "neighbours": 2, "J_meV": 0.0}, {"pair": "Ni–Ni", "distance_Å": 7.15, "neighbours": 2, "J_meV": -0.01}, {"pair": "Ni–Ni", "distance_Å": 7.7, "neighbours": 2, "J_meV": -0.02}, {"pair": "Ni–Ni", "distance_Å": 8.31, "neighbours": 2, "J_meV": 0.0}]}, "structure": {"cell": {"a": 6.944, "b": 7.146, "c": 7.697, "alpha": 80.06, "beta": 68.91, "gamma": 87.64}, "sites": [["N", "2i", 0.4232, 0.7896, 0.1945], ["H", "2i", 0.1035, 0.2058, 0.6652], ["H", "2i", 0.123, 0.3402, 0.8029], ["H", "2i", 0.2493, 0.4756, 0.0424], ["H", "2i", 0.3215, 0.8921, 0.173], ["H", "2i", 0.3675, 0.6584, 0.1956], ["H", "2i", 0.4389, 0.79, 0.3225], ["H", "2i", 0.4031, 0.2165, 0.4385], ["H", "2i", 0.4348, 0.1827, 0.9114], ["Ni", "1a", 0, 0, 0], ["P", "2i", 0.1445, 0.2325, 0.2719], ["P", "2i", 0.2709, 0.7157, 0.7355], ["O", "2i", 0.0439, 0.2335, 0.7941], ["O", "2i", 0.097, 0.7301, 0.6403], ["O", "2i", 0.1829, 0.1096, 0.1215], ["O", "2i", 0.2078, 0.1528, 0.436], ["O", "2i", 0.2473, 0.5189, 0.8514], ["O", "2i", 0.2554, 0.4298, 0.176], ["O", "2i", 0.2616, 0.8786, 0.8372], ["O", "2i", 0.4659, 0.7321, 0.5506]], "relaxed_in": "r²SCAN+U+rVV10 (U = 2.4 eV on Ni)", "starting_structure": "a measured one from the Crystallography Open Database"}, "ground_state": {"method": "r²SCAN+U+rVV10", "program": "dft", "energy_above_hull_meV_per_atom": 0, "magnetic_order": "ferromagnetic", "kind_of_order_is_decided_in_this_method": false}, "notes_on_the_results": {"notes": ["They are fitted to E = −Σ J e·e over pairs of unit vectors, so a positive J favours parallel spins. There are 4 couplings, out to 8.3 Å, which take in those of longer bonds. The fit misses the energies by 0.00 meV per spin, where those energies span 0.06 meV per spin. One of the orders lies 0.06 meV per spin below the calculated order.", "All of one atom's couplings add up to: Ni −0.06 meV.", "Cooled in UppASD, the model ends in another collinear order, 0.06 meV per spin below this order. In that state the Ni–Ni pairs at 7.15 Å that are parallel in this order have a mean cosine of −1.00, and the Ni–Ni pairs at 7.70 Å that are parallel in this order have a mean cosine of −1.00.", "In a classical Monte Carlo (UppASD) the cooled state orders at 0.13 K, against 0.22 K in mean field. Since that state isn't the collinear order that was calculated, neither of its temperatures is given as a value.", "The remaining notes are on the crystal's structure and ground state.", "Its volume ends 6% smaller than in the measured structure from which it began. The calculation leaves out thermal and zero-point expansion.", "The magnetic order is undecided, since the lowest states are too close to rank with confidence.", "The gap depends on the order: in r²SCAN+U+rVV10 and on the same k-points, another state, with opposed spins and no net moment, has a gap that is 0.06 eV wider."]}, "run_times": {"this_property": ["r²SCAN+U+rVV10 single point, 14 runs (78 atoms, 18 k-points, spin-polarised): 12 to 23 s each on 16 vCPUs (AMD EPYC), summing to 4.3 min.", "UppASD, classical Heisenberg Monte Carlo temperature scan with the model's ground state (1 spin and 4 couplings per cell, supercells of some thousands of spins): 26 s on 16 vCPUs (AMD EPYC).", "Together these used 75 vCPU-minutes."]}}